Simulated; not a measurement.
{"material": "amorphous Co₄₀B₃₄Fe₂₆", "nominal_atomic_percent": {"B": 34.0, "Co": 40.0, "Fe": 26.0}, "how_its_cells_were_made": "The learned potential PET-OMat-S 1.0 cooled 4 melts of about 100 atoms (starting temperature 2500 to 2700 K) at 69 to 74 K/ps, with its pressure corrected to DFT's, to 45% of their starting temperature, and then to 300 K in a few ps. VASP, in r²SCAN at one k-point, with collinear spin from a ferromagnetic start, then relaxed each glass's atoms and volume at 0 K. So fast a quench leaves more disorder than a real glass has, and the composition may really crystallise or unmix.", "cell": "Number 1 of 4. One cell's values scatter about the glass's.", "atoms_in_the_cell": {"B": 34, "Co": 40, "Fe": 26}, "structure": {"method": "A learned potential's quench, relaxed in r²SCAN by VASP.", "cubic_cell_side_angstrom": 9.721, "positions_angstrom": {"B": [[3.42, 2.99, 5.87], [9.28, 7.57, 5.5], [6.5, 8.53, 4.83], [8.11, 2.93, 1.69], [4.1, 5.9, 3.0], [4.21, 7.75, 9.58], [2.25, 8.22, 4.54], [8.95, 2.25, 8.19], [0.23, 1.1, 4.0], [7.33, 4.94, 5.63], [4.39, 0.96, 0.56], [2.01, 2.79, 9.55], [1.4, 4.26, 3.95], [9.43, 8.45, 2.29], [6.76, 6.96, 0.92], [6.49, 7.7, 6.58], [1.93, 5.24, 7.72], [1.88, 8.97, 7.6], [2.8, 7.5, 2.89], [9.07, 0.76, 7.08], [6.31, 9.44, 7.83], [0.86, 1.49, 2.34], [3.41, 1.8, 9.01], [1.59, 9.02, 9.38], [2.8, 0.22, 4.85], [0.08, 5.17, 3.1], [6.29, 1.71, 5.1], [5.88, 3.71, 8.22], [5.3, 9.57, 2.01], [0.24, 4.98, 6.9], [6.62, 3.71, 1.36], [1.89, 2.51, 6.72], [1.38, 6.13, 0.59], [3.77, 4.61, 1.69]], "Co": [[7.63, 3.2, 4.9], [7.71, 4.55, 3.01], [2.93, 6.3, 4.6], [4.9, 7.81, 7.75], [4.16, 8.88, 3.86], [7.44, 6.76, 4.89], [1.93, 5.52, 2.45], [7.97, 8.91, 6.42], [0.66, 7.23, 3.79], [4.81, 3.32, 0.38], [9.71, 2.5, 6.05], [8.12, 4.04, 7.3], [2.52, 4.7, 9.7], [5.63, 9.12, 0.04], [5.32, 1.53, 8.39], [3.44, 9.5, 8.73], [9.57, 3.03, 3.27], [5.71, 5.39, 1.74], [3.48, 3.41, 7.83], [3.58, 8.9, 1.46], [9.32, 5.07, 5.02], [1.22, 6.78, 6.35], [1.69, 9.56, 3.12], [7.43, 8.84, 1.52], [6.28, 0.35, 3.6], [3.56, 6.56, 1.19], [0.83, 3.51, 8.13], [5.62, 5.14, 4.35], [5.48, 9.69, 6.06], [4.36, 1.62, 4.78], [5.04, 7.17, 5.34], [8.43, 6.48, 7.06], [9.72, 2.34, 0.54], [1.86, 4.32, 5.9], [8.27, 1.0, 4.97], [7.4, 2.85, 9.38], [8.38, 8.69, 3.93], [0.27, 5.86, 8.69], [3.07, 1.0, 6.7], [0.08, 9.69, 0.79]], "Fe": [[3.86, 1.47, 2.59], [6.36, 1.5, 1.26], [1.93, 2.12, 4.5], [6.11, 5.62, 7.08], [3.21, 8.34, 6.29], [1.07, 1.08, 8.29], [0.77, 9.48, 5.71], [9.67, 8.41, 7.99], [5.49, 3.47, 6.11], [5.85, 2.91, 3.23], [5.94, 7.49, 2.94], [4.81, 5.61, 9.13], [2.4, 7.16, 8.69], [1.42, 7.85, 1.37], [2.24, 1.05, 0.81], [8.31, 6.64, 2.51], [7.19, 1.73, 7.03], [3.59, 3.96, 3.9], [8.98, 7.37, 0.35], [7.11, 7.61, 8.67], [9.57, 4.63, 1.02], [3.71, 5.77, 6.79], [7.38, 5.25, 9.47], [2.06, 3.18, 1.95], [8.44, 1.01, 2.5], [8.02, 0.38, 9.02]]}}, "density": {"method": "The volume that VASP's r²SCAN gave after the learned potential's quench.", "known_error": "Against 31 measured amorphous metals it was 3% high on average, and its root-mean-square error in a change was 9%.", "g_per_cm3": 7.55}}